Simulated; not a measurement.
{"formula": "Cs4CaNi3F12", "space_group": "R-3m", "property": "phonon spectrum", "method": {"name": "harmonic phonons by finite displacements in r²SCAN+U", "program": "The DFT code for the forces and phonopy 4.13 for the interpolation, with our own scripts for the force constants and sums", "known_error": "In our tests of r²SCAN on magnetic insulators, mostly with a U, the highest optical frequency at Γ, without any longitudinal shift, was typically 1% from the measured one and at worst 35% (17 crystals), and the entropy, which lacks the spins' part, up to 22% too low (4)."}, "notes": ["The force constants are from frozen waves at 4 distinct wavevectors, on a superlattice that is at least 12 Å across.", "The LO–TO splitting is from Born charges and ε∞ found by perturbation theory with PBEsol+U, on the crystal as relaxed in PBEsol+U, with a U of 6.2 eV on Ni, so the longitudinal modes and the highest frequency are less sure than the rest.", "The sums over the modes are given whether or not the crystal survives to each temperature, and leave out anharmonicity, thermal expansion and the spins' part.", "An instability between the calculated wavevectors could be missed, as could a weak one to a uniform strain.", "The Debye temperature is that of a Debye spectrum with the same mean frequency, and can lie far from the usual one, which rests on the sound waves.", "The dispersion's lines are in the reciprocal axes of the conventional cell, and run from Γ up to the wave that doubles the primitive cell. A point with * is interpolated, which is least sure for the lowest branches, and can make a real mode imaginary. At ζ = 0 the longitudinal modes have their shift for that direction.", "Wavevectors q are in the reciprocal axes of the conventional cell.", "The remaining notes are on the crystal's structure and ground state.", "In our tests on five chlorides and bromides, the gap in r²SCAN with a U was up to 1.5 eV too narrow. We have tested no fluoride, whose gap may be several eV too narrow.", "r²SCAN+U can choose the wrong magnetic order, or give one to a crystal that really has none."], "caution": "The crystal's structure or ground state is in some doubt; see the notes after the results.", "values": {"has_imaginary_modes": false, "highest_frequency_cm-1": 480, "optical_frequencies_at_gamma_cm-1": [62, 62, 64, 64, 64, 68, 72, 77, 77, 84, 103, 103, 108, 108, 112, 113, 113, 143, 150, 150, 159, 169, 169, 171, 181, 187, 205, 205, 211, 211, 233, 235, 236, 236, 241, 241, 257, 257, 259, 259, 280, 282, 282, 331, 331, 341, 379, 379, 379, 379, 384, 392, 392, 433, 434, 466, 480], "frequencies_at_zone_boundary_cm-1": {"q = (0, 0, 3/2)": [34, 34, 39, 39, 58, 62, 65, 73, 74, 74, 74, 74, 102, 102, 106, 106, 110, 112, 112, 119, 127, 130, 151, 151, 170, 176, 185, 185, 194, 194, 208, 214, 214, 217, 217, 236, 256, 256, 258, 258, 264, 265, 265, 273, 273, 277, 334, 334, 373, 373, 386, 386, 386, 390, 390, 398, 432, 452, 479, 479], "q = (1/2, 0, 1/2)": [54, 56, 58, 58, 59, 64, 69, 72, 74, 77, 81, 85, 94, 98, 108, 109, 111, 116, 123, 138, 146, 147, 152, 154, 167, 170, 174, 184, 190, 195, 196, 207, 209, 216, 218, 238, 257, 258, 260, 267, 269, 269, 271, 274, 290, 293, 334, 336, 353, 363, 373, 384, 386, 390, 404, 428, 428, 441, 462, 466], "q = (0, 1/2, 1)": [54, 55, 57, 60, 62, 64, 68, 71, 72, 78, 80, 82, 91, 98, 102, 111, 113, 128, 129, 132, 143, 145, 145, 157, 168, 178, 183, 184, 185, 188, 194, 198, 210, 227, 237, 242, 243, 247, 251, 257, 260, 266, 280, 284, 296, 303, 331, 338, 349, 359, 379, 379, 379, 391, 418, 421, 428, 444, 461, 463]}, "dispersion_cm-1": {"(ζ, 0, 0)": {"ζ = 0": [0, 0, 0, 62, 62, 64, 64, 64, 68, 72, 77, 77, 84, 103, 108, 108, 112, 113, 113, 121, 143, 150, 150, 159, 169, 169, 171, 181, 187, 205, 211, 211, 216, 233, 235, 236, 241, 241, 247, 257, 257, 259, 269, 279, 282, 283, 331, 331, 341, 379, 379, 379, 379, 384, 392, 433, 434, 458, 466, 480], "ζ = 3/4*": [41, 41, 53, 55, 61, 66, 69, 70, 73, 75, 76, 77, 93, 99, 107, 110, 112, 114, 121, 121, 139, 140, 152, 154, 168, 176, 177, 182, 195, 201, 201, 205, 215, 219, 222, 234, 245, 256, 258, 259, 265, 267, 270, 273, 282, 295, 334, 340, 351, 367, 372, 379, 386, 390, 405, 426, 431, 447, 464, 473], "ζ = 3/2": [54, 55, 57, 60, 62, 64, 68, 71, 72, 78, 80, 82, 91, 98, 102, 111, 113, 128, 129, 132, 143, 145, 145, 157, 168, 178, 183, 184, 185, 188, 194, 198, 210, 227, 237, 242, 243, 247, 251, 257, 260, 266, 280, 284, 296, 303, 331, 338, 349, 359, 379, 379, 379, 391, 418, 421, 428, 444, 461, 463]}, "(ζ, ζ, 0)": {"ζ = 0": [0, 0, 0, 62, 62, 64, 64, 64, 68, 72, 77, 77, 84, 103, 108, 108, 112, 113, 113, 121, 143, 150, 150, 159, 169, 169, 171, 181, 187, 205, 211, 211, 216, 233, 235, 236, 241, 241, 247, 257, 257, 259, 269, 279, 282, 283, 331, 331, 341, 379, 379, 379, 379, 384, 392, 433, 434, 458, 466, 480], "ζ = 1/3*": [55, 56, 60, 62, 63, 67, 69, 71, 72, 76, 81, 86, 87, 101, 108, 114, 116, 122, 127, 133, 142, 143, 145, 161, 162, 175, 181, 186, 187, 192, 203, 204, 208, 217, 218, 242, 243, 256, 257, 262, 266, 266, 281, 288, 289, 297, 334, 341, 342, 358, 377, 378, 383, 404, 406, 426, 427, 453, 454, 457], "ζ = 1/2": [54, 55, 57, 60, 62, 64, 68, 71, 72, 78, 80, 82, 91, 98, 102, 111, 113, 128, 129, 132, 143, 145, 145, 157, 168, 178, 183, 184, 185, 188, 194, 198, 210, 227, 237, 242, 243, 247, 251, 257, 260, 266, 280, 284, 296, 303, 331, 338, 349, 359, 379, 379, 379, 391, 418, 421, 428, 444, 461, 463]}, "(0, 0, ζ)": {"ζ = 0": [0, 0, 0, 62, 62, 64, 64, 64, 70, 72, 77, 77, 99, 103, 103, 108, 108, 112, 113, 113, 143, 150, 150, 159, 169, 169, 171, 181, 188, 205, 205, 211, 211, 235, 236, 236, 241, 241, 257, 257, 259, 259, 260, 279, 282, 282, 331, 331, 379, 379, 379, 379, 384, 392, 392, 398, 433, 451, 476, 480], "ζ = 3/4*": [19, 19, 36, 52, 52, 63, 69, 70, 70, 72, 76, 76, 102, 102, 102, 109, 109, 111, 111, 115, 137, 149, 151, 151, 165, 175, 175, 179, 201, 201, 202, 213, 213, 224, 224, 235, 253, 253, 257, 257, 260, 260, 262, 279, 279, 279, 333, 333, 375, 375, 384, 384, 385, 391, 391, 398, 432, 452, 477, 480], "ζ = 3/2": [34, 34, 39, 39, 58, 62, 65, 73, 74, 74, 74, 74, 102, 102, 106, 106, 110, 112, 112, 119, 127, 130, 151, 151, 170, 176, 185, 185, 194, 194, 208, 214, 214, 217, 217, 236, 256, 256, 258, 258, 264, 265, 265, 273, 273, 277, 334, 334, 373, 373, 386, 386, 386, 390, 390, 398, 432, 452, 479, 479]}}, "density_of_states": {"bin_width_cm-1": 25, "percent_of_modes": [0, 2, 13, 7, 9, 6, 5, 8, 6, 4, 9, 6, 0, 5, 3, 6, 2, 4, 4, 0]}, "mean_frequency_cm-1": 215, "mean_frequency_by_element_cm-1": {"Cs": 71, "Ca": 237, "Ni": 232, "F": 256}, "debye_temperature_of_the_mean_frequency_K": 412, "widest_gap_cm-1": 28, "branch_groups": [{"branches": 46, "range_cm-1": [0, 303], "kinetic_energy_percent": {"F": 54, "Cs": 26, "Ni": 14}}, {"branches": 11, "range_cm-1": [331, 434], "kinetic_energy_percent": {"F": 80, "Ni": 18}}, {"branches": 3, "range_cm-1": [441, 480], "kinetic_energy_percent": {"F": 85, "Ni": 12}}], "zero_point_energy_meV_per_atom": 39.9, "vibrational_free_energy_meV_per_atom": {"50 K": 39, "100 K": 36, "200 K": 19, "298 K": -8, "600 K": -131, "1000 K": -353}, "vibrational_entropy_J_per_K_mol_atoms": {"50 K": 3.6, "100 K": 10.2, "200 K": 21.8, "298 K": 30.3, "600 K": 46.7, "1000 K": 59.3}, "isochoric_heat_capacity_J_per_K_mol_atoms": {"50 K": 6.4, "100 K": 13.2, "200 K": 19.9, "298 K": 22.3, "600 K": 24.2, "1000 K": 24.7}, "isochoric_specific_heat_at_298_K_J_per_g_K": 0.458, "mean_on_site_force_constant_N_per_m": {"Cs": 44, "Ca": 149, "Ni": 231, "F": 87}, "rms_displacement_along_one_axis_at_298_K_Å": {"Cs": 0.117, "Ca": 0.086, "Ni": 0.087, "F": 0.117}, "rms_displacement_along_one_axis_at_0_K_Å": {"Cs": 0.044, "Ca": 0.046, "Ni": 0.042, "F": 0.066}, "rms_displacement_by_axis_at_298_K_Å": {"Cs": {"c": 0.125, "perpendicular to c": 0.113}, "Ca": {"c": 0.085, "perpendicular to c": 0.086}, "Ni": {"c": 0.08, "perpendicular to c": 0.091}, "F": {"c": 0.115, "perpendicular to c": 0.118}}}, "structure": {"cell": {"a": 6.222, "c": 30.075}, "sites": [["Cs", "6c", 0, 0, 0.1307], ["Cs", "6c", 0, 0, 0.285], ["Ca", "3a", 0, 0, 0], ["Ni", "3b", 0, 0, 0.5], ["Ni", "6c", 0, 0, 0.4102], ["F", "18h", 0.1414, 0.8586, 0.4564], ["F", "18h", 0.1583, 0.8417, 0.6248]], "relaxed_in": "r²SCAN+U (U = 2.4 eV on Ni)", "starting_structure": "a calculated one from the Materials Cloud three-dimensional crystals database, as copied in the data set Massive Atomic Diversity"}, "ground_state": {"method": "r²SCAN+U", "program": "dft", "energy_above_hull_meV_per_atom": 0, "magnetic_order": "ferromagnetic", "kind_of_order_is_decided_in_this_method": false}, "notes_on_the_results": {"notes": ["The optical frequencies at Γ are without the shift of the longitudinal modes, which takes none above the highest.", "The zone's boundary is listed only where a wave doubles the cell. The softest mode there has 54% of its kinetic energy on Cs, 25% on F and 14% on Ni, and moves the atoms mostly perpendicular to c.", "The forces are those of its calculated ferromagnetic order at 0 K.", "The remaining notes are on the crystal's structure and ground state.", "The magnetic order is undecided, since the lowest states are too close to rank with confidence."]}, "run_times": {"this_property": ["r²SCAN+U single point (20 atoms, 32 k-points, spin-polarised): 27 s on 4 vCPUs (AMD EPYC).", "r²SCAN+U single point, 66 runs (spin-polarised): from 16 s (20 atoms, 32 k-points) to 49 s (40 atoms, 16 k-points) on 16 vCPUs (AMD EPYC), summing to 38 min.", "PBEsol+U single point, 2 runs (20 atoms, spin-polarised): 12 s (32 k-points) and 23 s (108 k-points) on 4 vCPUs (AMD EPYC).", "PBEsol+U relaxation (20 atoms, 32 k-points, spin-polarised, 6 steps): 12 s on 16 vCPUs (AMD EPYC).", "PBEsol+U single point with band energies, 2 runs (20 atoms, 108 k-points, spin-polarised): 13 s (bands at 32 k-points) and 20 s (bands at 40 k-points) on 16 vCPUs (AMD EPYC).", "PBEsol+U DFPT permittivity and Born charges with their ground state (20 atoms, 32 k-points, further k-points of its own for the field's response, spin-polarised): 41 s on 16 vCPUs (AMD EPYC).", "phonopy, phonon spectrum and thermal properties from given force constants (20 atoms): 6 s on 4 vCPUs (AMD EPYC).", "phonopy, phonon density of states from given force constants (20 atoms): 3 s on 4 vCPUs (AMD EPYC).", "phonopy, phonon dispersion from given force constants (20 atoms): 2 s on 4 vCPUs (AMD EPYC).", "Together these used 11 vCPU-hours."]}}